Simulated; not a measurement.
{"formula": "Sr4CoMn2O9", "space_group": "P1", "property": "effective masses", "method": {"name": "r²SCAN+U without spin–orbit coupling or phonons, as the bare bands' conductivity masses, averaged over each edge's carriers at 300 K", "program": "The DFT code and BoltzTraP2 26.3.1"}, "notes": ["A carrier's mass is the harmonic mean over directions.", "The distance to the next band is the least at one k-point, among the states within 0.1 eV of the edge.", "A density-of-states mass is that of one band with both spins which would hold as many carriers.", "The moments are held in their order, which a real crystal may have lost at 300 K. Another order, even of nearly the same energy, can halve or double a heavy mass.", "These masses can depend strongly on the U, and with the same U two codes differed by a quarter in one of our tests. Real carriers in such a crystal may hop as small polarons, which are left out.", "Coordinates of k are in the reciprocal axes of the conventional cell.", "The remaining notes are on the crystal's structure and ground state.", "In our tests on oxides, the gap in r²SCAN with a U missed measured ones by 0.5 eV on average, and was about as often too wide as too narrow.", "r²SCAN+U can choose the wrong magnetic order, or give one to a crystal that really has none.", "With a U, an order of the d orbitals can distort a crystal far more than it really does."], "caution": "Some of these results are doubtful; see the notes after them.", "values": {"electron_mass_mₑ": 21, "electron_masses_by_direction_mₑ": {"at 24° from [10−1]": 14, "at 9° from [101]": 29, "at 17° from the normal to the ac plane": 30}, "electron_density_of_states_mass_mₑ": 11, "effective_density_of_conduction_states_at_300_K_per_cm3": 9.5e+20, "conduction_bottom_at": "Γ", "distance_to_the_next_conduction_band_of_its_spin_eV": 0.0, "distance_to_the_conduction_bottom_of_the_other_spin_eV": 0.0, "hole_mass_mₑ": 7.9, "hole_masses_by_direction_mₑ": {"at 2° from the normal to the bc plane": 3.3, "at 2° from [011]": 18, "along [01−1]": 50}, "hole_density_of_states_mass_mₑ": 7.2, "effective_density_of_valence_states_at_300_K_per_cm3": 4.9e+20, "valence_top_at": "zone-boundary point k = (0.5, 0, 0.5)", "distance_to_the_next_valence_band_of_its_spin_eV": 0.05, "distance_to_the_valence_top_of_the_other_spin_eV": 0.0}, "structure": {"cell": {"a": 7.796, "b": 9.582, "c": 9.584, "alpha": 60.03, "beta": 89.94, "gamma": 89.97}, "sites": [["Sr", "1a", 0, 0, 0], ["Sr", "1a", 0.0004, 0.2844, 0.3549], ["Sr", "1a", 0.2467, 0.974, 0.3633], ["Sr", "1a", 0.249, 0.6487, 0.0162], ["Sr", "1a", 0.2498, 0.3028, 0.6912], ["Sr", "1a", 0.4962, 0.3105, 0.3807], ["Sr", "1a", 0.4962, 0.9505, 0.025], ["Sr", "1a", 0.4976, 0.6658, 0.6656], ["Sr", "1a", 0.7473, 0.3346, 0.691], ["Sr", "1a", 0.7482, 0.618, 0.0471], ["Sr", "1a", 0.7499, 0.974, 0.3326], ["Sr", "1a", 0.9992, 0.6418, 0.7141], ["Co", "1a", 0.5089, 0.3069, 0.0285], ["Co", "1a", 0.746, 0.9807, 0.6897], ["Co", "1a", 0.9878, 0.637, 0.3573], ["Mn", "1a", 0.0851, 0.9755, 0.6894], ["Mn", "1a", 0.1736, 0.3095, 0.0222], ["Mn", "1a", 0.323, 0.6429, 0.3564], ["Mn", "1a", 0.4114, 0.9748, 0.6903], ["Mn", "1a", 0.6531, 0.6427, 0.3564], ["Mn", "1a", 0.8435, 0.3089, 0.0227], ["O", "1a", 0.0064, 0.4562, 0.0392], ["O", "1a", 0.0066, 0.1459, 0.17], ["O", "1a", 0.0066, 0.3251, 0.8597], ["O", "1a", 0.1857, 0.4796, 0.371], ["O", "1a", 0.1861, 0.6582, 0.504], ["O", "1a", 0.1871, 0.7914, 0.1935], ["O", "1a", 0.2479, 0.9757, 0.8414], ["O", "1a", 0.249, 0.1273, 0.5382], ["O", "1a", 0.2487, 0.824, 0.6898], ["O", "1a", 0.3098, 0.472, 0.8739], ["O", "1a", 0.3105, 0.1615, 0.0072], ["O", "1a", 0.3108, 0.2952, 0.1854], ["O", "1a", 0.49, 0.4953, 0.5197], ["O", "1a", 0.4903, 0.6258, 0.2096], ["O", "1a", 0.4902, 0.8055, 0.3403], ["O", "1a", 0.548, 0.8111, 0.8464], ["O", "1a", 0.5497, 0.1315, 0.6984], ["O", "1a", 0.5508, 0.9821, 0.5276], ["O", "1a", 0.7047, 0.2932, 0.1903], ["O", "1a", 0.7057, 0.1579, 0.0067], ["O", "1a", 0.7056, 0.4753, 0.8719], ["O", "1a", 0.7909, 0.6586, 0.5073], ["O", "1a", 0.7914, 0.7935, 0.19], ["O", "1a", 0.7919, 0.4749, 0.3724], ["O", "1a", 0.9449, 0.1382, 0.6816], ["O", "1a", 0.946, 0.8205, 0.8515], ["O", "1a", 0.9489, 0.9676, 0.5335]], "relaxed_in": "r²SCAN+U (U = 2.3 eV on Co and 1.7 eV on Mn)", "starting_structure": "a calculated one from the Materials Project"}, "ground_state": {"method": "r²SCAN+U", "program": "dft", "energy_above_hull_meV_per_atom": 0, "magnetic_order": "ferrimagnetic", "kind_of_order_is_decided_in_this_method": false}, "notes_on_the_results": {"notes": ["The remaining notes are on the crystal's structure and ground state.", "The crystal's structure is within 0.1 Å of space group C2.", "The crystal's relaxation began in space group P321 with 48 atoms in the primitive cell, and didn't keep that symmetry.", "The magnetic order is undecided, since the lowest states are too close to rank with confidence."], "on_the_method": {"known_error": "We have no test on magnets or on bands as narrow as its electrons' and holes', whose masses depend strongly on the functional and the U, and whose real carriers often hop as small polarons."}}, "run_times": {"this_property": ["r²SCAN+U single point with band energies, 7 runs (48 atoms, 64 k-points, spin-polarised): from 4.7 min (bands at 61 k-points) to 9.0 min (bands at 153 k-points) on 16 vCPUs (AMD EPYC), summing to 51 min.", "BoltzTraP2, band interpolation and Boltzmann transport (48 atoms, 24 bands, 326 irreducible k-points): 6 s on 4 vCPUs (AMD EPYC).", "Together these used 13 vCPU-hours."]}}